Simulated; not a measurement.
{"material": "amorphous TiO₂", "defect": "Bi in place of Ti", "method": "These results are calculated by density functional theory, in the hybrid HSE06 unless a key names another functional. The film is modelled by 6 periodic cells, with no surface, which were chosen from 8 for a low energy and a wide gap. First the learned potential PET-MAD-S 1.6 quenched them from the melt at about 50 K/ps, with springs to keep hot anions from pairing. r²SCAN then aged each by keeping whichever of over 100 local disturbances lowered it, and r²SCAN+rVV10 relaxed it to zero stress. Plain r²SCAN then relaxed its atoms once more. Each site is a random Ti atom of a cell. The film only relaxes about the defect, and isn't melted or annealed with it, so an impurity that was there during growth may be bonded otherwise. Our plane-wave PAW DFT code relaxed each charge at fixed volume and spin, first in r²SCAN (500 eV) from distorted starts and from the neighbouring charges' structures, and then in HSE06 (450 eV) from the best of those, at Γ. Spin–orbit coupling and zero-point motion are left out. Charged cells have Kumagai and Oba's correction, and vertical levels that of Gake et al., both in our own code, with the film's dielectric constants from perturbation theory in r²SCAN, at Γ in one to three of its cells.", "known_error": "In our tests, mostly on vacancies, H and main-group guests in oxides and nitrides, a site's thermodynamic level in HSE06 moved by 0.05 eV in VASP at the same structures (root mean square), by 0.2 in a cell four times as large, and by 0.2 with 60% more starts, which moved a mean of six sites by 0.1. Most hardly moved, and a few by 1 eV or more. Those starts moved HSE06's vertical levels by 0.4 eV, and formation energies in both HSE06 and r²SCAN by 0.2, apart from two sites in Si₃N₄. Where we compared them, HSE06's gaps of such cells lay from about 1.5 eV under measured ones (SiO₂ and AlN) to about 1 over (Nb₂O₅), so whether a level near an edge is in a real film's gap isn't settled.", "check_against_measurements": "In HSE06, eleven vertical levels in amorphous oxides were 0.9 eV from measured absorption, photoemission and detrapping energies (root mean square), which misses our bar of 0.6, though an absorption also has the attraction that these leave out. The error in a change was 1.2 eV, against 2.1 for predicting none. HSE06's thermodynamic levels in two silicate glasses failed against redox potentials in melts: under 80% of pairs were in order, and changes were worse than predicting none. A melt compensates each charge and these cells don't, and the errors follow the defect's charge, by about 1 eV for each unit.", "definitions": "A level is the Fermi level at which two relaxed charges are equal in energy, whatever barrier lies between them. A vertical level keeps the atoms of its first charge, and has no attraction between electron and hole. Each method's edges are its own highest filled and lowest empty levels of the same cell with nothing added. They can be tail states, and they and the film's own traps can lie on the miscoordinated atoms that a fast quench leaves. U is the level at which a charge gains an electron less that at which it loses one. It is given only at sites where every carrier is on or beside the defect, and the spin on the Bi changes in both steps with no bond between anions made or broken, so its mean needn't be the difference of the mean levels. A carrier counts as spread if under about half of it lies in a sphere of 15 atoms' volume. So small a cell can't hold a shallow, hydrogen-like state. A state with no unpaired electron is spin-restricted. Each method has its own state of each charge, which is the lowest that it found, except that one with a spread carrier has to be 0.7 eV lower to count, and one with a carrier trapped elsewhere 0.5 eV. Charges that weren't tried can be lower, as the film itself can trap further carriers. A bond is any contact within 0.45 Å of the covalent radii's sum that no third atom bridges at over 80°. Formation energies have the Fermi level at the method's own valence edge, and exchange atoms with rhombohedral Bi and ω-Ti. They leave out what the glass itself gained, where undoing the defect shows a gain. If the Bi held all the change, its formal valence would be the charge plus 4. An atom's spin or share is that in its Voronoi cell.", "charges_tried": ["+1", "0", "−1", "−2"], "site": "1 of 6", "place_angstrom": [1.54, 0.41, 7.6], "bonds_of_the_Ti_that_was_there_in_r2scan": "O at 1.82, O at 1.85, O at 1.94, O at 2.03, O at 2.06, O at 2.14 Å", "the_host_cells_atoms_by_number_of_bonds_in_r2scan": {"O": {"2": 14, "3": 55, "4": 3}, "Ti": {"4": 1, "5": 11, "6": 22, "7": 2}}, "structure_before_relaxing_made_from_the_r2scan_host": {"lattice_angstrom": [[10.664, 0.099, 0.021], [0.099, 10.546, 0.112], [0.021, 0.118, 11.075]], "positions_angstrom": {"O1": [8.8, 3.4, 10.56], "O2": [9.72, 7.33, 10.16], "O3": [4.75, 6.49, 8.78], "O4": [3.1, 1.81, 10.62], "O5": [5.94, 9.86, 2.09], "O6": [5.13, 2.06, 8.07], "O7": [6.82, 10.5, 8.27], "O8": [3.29, 4.92, 2.75], "O9": [7.16, 10.32, 5.16], "O10": [10.29, 5.09, 1.02], "O11": [1.79, 2.48, 8.04], "O12": [2.86, 7.14, 7.31], "O13": [4.77, 0.85, 5.67], "O14": [10.26, 10.37, 5.11], "O15": [7.7, 7.9, 4.35], "O16": [4.46, 7.49, 2.28], "O17": [3.17, 9.18, 0.49], "O18": [6.52, 1.99, 11.0], "O19": [8.03, 10.03, 11.21], "O20": [10.56, 7.24, 7.83], "O21": [1.97, 7.42, 9.89], "O22": [2.68, 9.36, 2.98], "O23": [3.44, 0.05, 8.22], "O24": [3.84, 6.53, 4.94], "O25": [1.55, 10.35, 9.68], "O26": [4.18, 1.03, 3.21], "O27": [5.15, 9.0, 4.48], "O28": [8.65, 10.0, 3.05], "O29": [1.54, 6.83, 1.8], "O30": [9.84, 3.79, 7.91], "O31": [1.67, 1.27, 3.7], "O32": [7.6, 3.96, 4.65], "O33": [9.68, 2.14, 3.57], "O34": [9.09, 7.87, 1.73], "O35": [2.23, 4.7, 11.14], "O36": [9.08, 6.11, 3.54], "O37": [8.79, 5.57, 6.03], "O38": [9.51, 9.46, 8.94], "O39": [1.17, 9.17, 7.6], "O40": [0.3, 9.16, 2.86], "O41": [4.83, 3.27, 4.34], "O42": [8.1, 3.45, 1.87], "O43": [4.47, 4.78, 6.66], "O44": [0.3, 9.07, 0.34], "O45": [8.47, 1.62, 6.17], "O46": [6.2, 7.94, 11.08], "O47": [2.41, 3.32, 5.16], "O48": [3.74, 4.14, 9.2], "O49": [6.92, 1.63, 3.42], "O50": [5.19, 10.28, 10.47], "O51": [0.47, 2.68, 10.43], "O52": [5.61, 3.86, 1.54], "O53": [7.49, 5.64, 0.33], "O54": [6.21, 4.44, 9.73], "O55": [10.56, 7.53, 4.98], "O56": [2.18, 8.62, 5.2], "O57": [6.32, 6.72, 5.97], "O58": [9.71, 1.13, 1.04], "O59": [5.24, 8.75, 7.02], "O60": [1.5, 4.92, 8.7], "O61": [6.12, 5.5, 3.34], "O62": [4.41, 6.05, 11.19], "O63": [0.78, 4.79, 3.56], "O64": [0.85, 3.05, 1.94], "O65": [8.29, 8.88, 6.92], "O66": [8.31, 1.38, 9.09], "O67": [10.45, 3.67, 5.52], "O68": [1.2, 5.61, 6.14], "O69": [10.38, 1.09, 7.86], "O70": [7.39, 6.85, 8.74], "O71": [2.15, 0.57, 5.9], "O72": [7.06, 3.81, 7.34], "Ti73": [9.82, 2.92, 1.1], "Ti74": [3.1, 5.91, 9.79], "Ti75": [6.64, 3.42, 3.13], "Ti76": [5.33, 3.8, 8.12], "Ti77": [3.32, 10.65, 10.24], "Ti78": [4.73, 5.55, 1.94], "Ti79": [8.93, 7.76, 8.34], "Ti80": [7.44, 5.97, 4.61], "Ti81": [0.98, 4.05, 7.27], "Ti82": [3.41, 1.68, 4.71], "Ti83": [3.72, 8.1, 3.95], "Ti84": [9.38, 8.11, 3.58], "Ti85": [5.81, 10.7, 3.7], "Ti86": [1.64, 8.59, 1.57], "Ti87": [0.62, 2.85, 3.87], "Ti88": [0.65, 8.61, 9.5], "Ti89": [4.6, 6.89, 6.95], "Ti90": [1.29, 10.05, 4.34], "Ti91": [9.83, 2.5, 9.2], "Ti92": [6.24, 6.41, 10.04], "Ti93": [1.39, 4.95, 1.73], "Ti94": [1.28, 7.54, 6.52], "Ti95": [9.12, 6.42, 0.58], "Ti96": [3.77, 4.58, 4.9], "Ti97": [5.05, 0.29, 7.38], "Ti98": [10.35, 5.62, 4.93], "Ti99": [9.4, 9.91, 1.3], "Ti100": [5.06, 8.83, 0.93], "Ti101": [8.68, 0.77, 4.37], "Ti102": [2.23, 3.2, 9.84], "Ti103": [8.46, 3.6, 6.33], "Ti104": [6.75, 8.65, 5.86], "Ti105": [7.0, 3.58, 0.18], "Ti106": [6.84, 0.49, 10.09], "Ti107": [8.76, 10.77, 7.73], "Bi108": [1.54, 0.41, 7.6]}}, "gap_in_hse06_ev": 4.27, "gap_in_r2scan_ev": 3.01, "levels": [{"charges": "+1/0", "above_valence_edge_in_hse06_ev": 2.33, "below_conduction_edge_in_hse06_ev": 1.94, "above_valence_edge_in_r2scan_ev": 1.54, "notes_on_hse06": ["Here the spin changes on the atoms beside the Bi, and hardly on the Bi itself."]}, {"charges": "0/−1", "above_valence_edge_in_hse06_ev": 1.53, "below_conduction_edge_in_hse06_ev": 2.74, "above_valence_edge_in_r2scan_ev": 0.85, "notes_on_hse06": ["Here the spin changes on the atoms beside the Bi, and hardly on the Bi itself."]}, {"charges": "−1/−2", "above_valence_edge_in_hse06_ev": 3.57, "below_conduction_edge_in_hse06_ev": 0.7, "above_valence_edge_in_r2scan_ev": 2.97, "notes_on_hse06": ["Here a carrier lies mainly on the film's atoms beyond the defect's first neighbours at charge −2, in a trap that the film has anyway or that the defect made."]}, {"charges": "+1/−1", "above_valence_edge_in_hse06_ev": 1.93, "below_conduction_edge_in_hse06_ev": 2.34, "above_valence_edge_in_r2scan_ev": 1.19}], "vertical_levels": [{"from_charge": "+1", "to_charge": "0", "above_valence_edge_in_hse06_ev": 3.56, "below_conduction_edge_in_hse06_ev": 0.71}, {"from_charge": "0", "to_charge": "+1", "above_valence_edge_in_hse06_ev": 0.59, "below_conduction_edge_in_hse06_ev": 3.68}, {"from_charge": "0", "to_charge": "−1", "above_valence_edge_in_hse06_ev": 3.17, "below_conduction_edge_in_hse06_ev": 1.1}, {"from_charge": "−1", "to_charge": "0", "above_valence_edge_in_hse06_ev": 0.42, "below_conduction_edge_in_hse06_ev": 3.85}], "states_in_hse06": [{"charge": "+1", "unpaired_electrons": 0, "lowest_of_the_charges_tried_at_fermi_levels": "below 1.93 eV", "formation_energy_in_r2scan_ev": 6.27, "correction_included_in_hse06_ev": 0.17, "bonds_of_the_added_Bi": "O at 1.99, O at 2.04, O at 2.04, O at 2.09, O at 2.10, O at 2.15 Å", "unpaired_electrons_tried_in_either_method": [0], "starts": {"HSE06": 1, "r²SCAN": 14}, "largest_force_ev_per_angstrom": 0.039, "relaxed_positions_of_atoms_that_moved_over_0.15_angstrom": {"O1": [8.82, 3.4, 10.72], "O11": [1.91, 2.56, 7.95], "O51": [0.52, 2.58, 10.26], "O71": [2.14, 0.61, 5.73], "Ti73": [9.72, 2.85, 1.35], "Ti91": [9.71, 2.6, 9.29]}}, {"charge": "0", "unpaired_electrons": 1, "carriers": "on or beside the defect", "formation_energy_in_r2scan_ev": 7.81, "bonds_of_the_added_Bi": "O at 2.15, O at 2.19, O at 2.21, O at 2.32, O at 2.33, O at 2.41 Å", "atoms_with_most_spin": [{"atom": "O13", "spin": 0.44, "from_the_added_atom_angstrom": 4.2, "bonds": "Ti at 1.94, Ti at 1.97, Ti at 2.19 Å"}, {"atom": "O71", "spin": 0.43, "from_the_added_atom_angstrom": 2.3, "bonds": "Ti at 1.88, Ti at 2.06, Bi at 2.33 Å"}], "other_minima": [{"uncorrected_energy_over_this_in_hse06_ev": 0.06, "unpaired_electrons": 1}], "unpaired_electrons_tried_in_either_method": [1], "starts": {"HSE06": 2, "r²SCAN": 16}, "largest_force_ev_per_angstrom": 0.026, "relaxed_positions_of_atoms_that_moved_over_0.15_angstrom": {"O6": [4.92, 2.17, 7.92], "O7": [6.68, 10.61, 8.31], "O9": [7.27, 10.23, 5.05], "O11": [1.61, 2.76, 8.06], "O13": [5.26, 1.04, 5.45], "O20": [10.32, 7.04, 7.58], "O23": [3.62, -0.07, 8.38], "O30": [9.66, 3.84, 7.98], "O31": [1.71, 1.17, 4.11], "O39": [1.05, 8.92, 7.7], "O47": [2.53, 3.35, 4.96], "O50": [5.18, 10.35, 10.65], "O56": [2.14, 8.75, 5.26], "O60": [1.38, 5.1, 8.92], "O69": [10.19, 1.14, 7.96], "O71": [3.39, 0.58, 5.99], "Ti81": [0.76, 4.32, 7.5], "Ti82": [3.67, 1.78, 4.56], "Ti90": [1.24, 9.92, 4.19], "Ti97": [4.99, 0.42, 7.27], "Bi108": [1.56, 0.43, 7.43]}}, {"charge": "−1", "unpaired_electrons": 0, "carriers": "on or beside the defect", "lowest_of_the_charges_tried_at_fermi_levels": "above 1.93 eV and below 3.57 eV", "formation_energy_in_r2scan_ev": 8.66, "correction_included_in_hse06_ev": -0.13, "bonds_of_the_added_Bi": "O at 2.18, O at 2.19, O at 2.25, O at 2.27, O at 2.33, O at 2.58 Å", "unpaired_electrons_tried_in_either_method": [0, 2], "starts": {"HSE06": 1, "r²SCAN": 31}, "largest_force_ev_per_angstrom": 0.017, "relaxed_positions_of_atoms_that_moved_over_0.15_angstrom": {"O4": [3.02, 1.86, 10.41], "O11": [1.37, 2.98, 8.13], "O13": [4.89, 0.94, 5.61], "O14": [10.44, 10.48, 5.17], "O20": [10.38, 6.85, 7.66], "O21": [2.03, 7.53, 9.96], "O23": [3.64, -0.09, 8.26], "O26": [4.3, 1.0, 3.09], "O30": [9.54, 3.94, 8.01], "O39": [1.02, 8.97, 7.61], "O47": [2.44, 3.19, 5.0], "O48": [3.61, 4.24, 9.15], "O50": [5.21, 10.37, 10.62], "O56": [2.08, 8.38, 5.05], "O60": [1.37, 5.23, 9.09], "O69": [10.18, 1.17, 7.99], "O71": [2.57, 0.16, 5.42], "O72": [6.94, 3.76, 7.27], "Ti81": [0.6, 4.64, 7.64], "Ti82": [3.46, 1.59, 4.53], "Ti102": [2.09, 3.33, 9.86], "Bi108": [1.56, 0.51, 7.4]}}, {"charge": "−2", "unpaired_electrons": 1, "carriers": "some trapped elsewhere in the film", "lowest_of_the_charges_tried_at_fermi_levels": "above 3.57 eV", "formation_energy_in_r2scan_ev": 11.63, "correction_included_in_hse06_ev": -0.25, "bonds_of_the_added_Bi": "O at 2.18, O at 2.18, O at 2.25, O at 2.27, O at 2.34, O at 2.57 Å", "atoms_with_most_spin": [{"atom": "Ti74", "spin": 0.83, "from_the_added_atom_angstrom": 5.8, "bonds": "O at 1.99, O at 1.99, O at 2.04, O at 2.04, O at 2.13, O at 2.15 Å"}], "other_minima": [{"uncorrected_energy_over_this_in_hse06_ev": 0.1, "unpaired_electrons": 1}, {"uncorrected_energy_over_this_in_hse06_ev": 0.35, "unpaired_electrons": 1}], "unpaired_electrons_tried_in_either_method": [1], "starts": {"HSE06": 3, "r²SCAN": 20}, "largest_force_ev_per_angstrom": 0.031, "relaxed_positions_of_atoms_that_moved_over_0.15_angstrom": {"O4": [3.02, 1.86, 10.46], "O11": [1.3, 2.97, 8.16], "O13": [4.88, 0.94, 5.6], "O14": [10.44, 10.47, 5.19], "O20": [10.38, 6.84, 7.66], "O21": [1.94, 7.62, 10.02], "O23": [3.64, -0.07, 8.26], "O26": [4.28, 1.0, 3.08], "O30": [9.52, 3.96, 8.01], "O35": [2.28, 4.64, 11.32], "O39": [1.0, 8.99, 7.62], "O47": [2.43, 3.18, 5.0], "O50": [5.22, 10.39, 10.62], "O56": [2.08, 8.38, 5.07], "O60": [1.33, 5.23, 9.1], "O69": [10.17, 1.16, 7.97], "O71": [2.57, 0.16, 5.42], "O72": [6.93, 3.8, 7.25], "Ti81": [0.58, 4.65, 7.64], "Ti82": [3.44, 1.59, 4.53], "Ti88": [0.67, 8.73, 9.64], "Ti102": [2.12, 3.37, 9.88], "Ti107": [8.67, 10.76, 7.86], "Bi108": [1.55, 0.53, 7.41]}}]}